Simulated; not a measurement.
{"formula": "Ca5Ga6O14", "space_group": "Cmc2_1", "property": "spontaneous polarisation and its reversal", "method": {"name": "r²SCAN, by the Berry phase along a path from a relaxed non-polar structure, at 0 K", "program": "The DFT code, with our own scripts for that structure, the path, the branch and the barrier", "known_error": "In our tests on 22 ferroelectric phases, the polarisation at 0 K was typically 28% from the one measured at finite temperature and usually too high, by half or more in all five with barriers under 5 meV per atom. At worst it was 6.6 times the measured one in SrBi₂Ta₂O₉ and 3.5 times in Sn₂P₂S₆, or 1.9 and 2.3 times other published values, which we took up only after seeing those misses. No measurement tests the barrier or the field."}, "notes": ["The polarisation by this route is the change from the reference, a non-polar structure halfway to the reversed crystal, on the one branch that the Berry phase follows over 8 points of a path from there to the crystal, which are interpolated and not relaxed. It is the charge that this route carries, and one that moves other atoms, or turns whole molecules, can give another size or the opposite sign.", "The reference was relaxed with its symmetry held, and is given with its own axes, origin and order of sites.", "Of six far references that were found, DFT was given only the one that a learned potential, PET-OMat, chose after relaxing each itself. No value here is the potential's.", "References were sought only in the crystal's primitive cell. An antipolar order that needs a larger cell wasn't tried, and could lie far lower, even below the crystal.", "Beside a near reference, a far one is taken for the top of the polar well only where a firm path with a low barrier leads to it.", "The remaining notes are on the crystal's structure and ground state.", "The gap in r²SCAN is typically 20 to 30% too narrow, by our tests."], "caution": "Some of these results are doubtful; see the notes after them.", "structure": {"cell": {"a": 11.49, "b": 11.269, "c": 10.473}, "sites": [["Ca", "4a", 0, 0.0268, 0], ["Ca", "8b", 0.1427, 0.316, 0.0452], ["Ca", "8b", 0.1586, 0.3999, 0.4974], ["Ga", "4a", 0, 0.1997, 0.3049], ["Ga", "4a", 0, 0.4997, 0.2799], ["Ga", "8b", 0.1437, 0.1453, 0.7371], ["Ga", "8b", 0.244, 0.097, 0.2687], ["O", "4a", 0, 0.1129, 0.6723], ["O", "4a", 0, 0.2005, 0.1314], ["O", "4a", 0, 0.3534, 0.3672], ["O", "4a", 0, 0.4884, 0.1082], ["O", "8b", 0.1253, 0.1245, 0.3794], ["O", "8b", 0.1263, 0.4342, 0.8665], ["O", "8b", 0.1608, 0.1494, 0.9096], ["O", "8b", 0.2138, 0.2781, 0.6626], ["O", "8b", 0.2346, 0.028, 0.654]], "relaxed_in": "r²SCAN", "starting_structure": "a calculated one from the Materials Project"}, "values": {"spontaneous_polarisation_μC_per_cm2": null, "switching_barrier_upper_bound_meV_per_atom": 251, "polar_well_depth_upper_bound_meV_per_atom": 133, "ideal_switching_field_upper_bound_MV_per_cm": null, "polarisation_by_this_route_μC_per_cm2": 1.2, "its_components_along_the_axes_μC_per_cm2": {"c": 1.2}, "quanta_between_branches_μC_per_cm2": {"c": 24.7}, "shifts_along_the_polarisation_Å": {"Ca1": -0.17, "Ca2": 0.31, "Ca3": -0.19, "Ga1": 0.07, "Ga2": -0.4, "Ga3": 0.06, "Ga4": 0.11, "O1": -0.02, "O2": 0.06, "O3": 0.22, "O4": -0.45, "O5": 0.02, "O6": -0.17, "O7": 0.17, "O8": -0.06, "O9": 0.14}, "reference_band_gap_eV": 3.52, "reference_energy_above_the_crystal_meV_per_atom": 133, "reference_structure": {"space_group": "C2/c", "cell": {"a": 11.487, "b": 11.591, "c": 10.684, "beta": 95.34}, "sites": [["Ca", "4e", 0, 0.0079, 0.25], ["Ca", "8f", 0.1695, 0.3242, 0.1943], ["Ca", "8f", 0.2246, 0.4196, 0.7379], ["Ga", "8f", 0.0887, 0.4569, 0.9481], ["Ga", "8f", 0.0953, 0.1549, 0.9682], ["Ga", "8f", 0.1963, 0.1502, 0.5368], ["O", "8f", 0.0572, 0.1208, 0.592], ["O", "8f", 0.062, 0.4898, 0.1144], ["O", "8f", 0.1088, 0.1473, 0.1403], ["O", "8f", 0.1354, 0.3094, 0.9203], ["O", "8f", 0.178, 0.0591, 0.8687], ["O", "8f", 0.19, 0.4443, 0.3804], ["O", "8f", 0.2277, 0.217, 0.3851]]}}, "ground_state": {"method": "r²SCAN", "program": "dft", "energy_above_hull_meV_per_atom": 2, "magnetic_order": "none"}, "notes_on_the_results": {"notes": ["The polarisation is given as this route's and not as the crystal's, since the route carries so little charge for its barrier that a field is unlikely to drive it.", "The shifts of the crystal's sites run from the reference to the crystal, and are measured from the mean of the O atoms. The largest shift in any direction is 1.60 Å, of Ca.", "The path has a hump, 48% of the way from the crystal to the reference. It may be far smaller or absent on a better path, and another route could be easier. Without the hump, the barrier would be the reference's own height.", "No switching field is given, since the polarisation, as interpolated over 4 even steps, grows only slowly along part of the path, or falls there.", "The path has a gap at every point that was calculated.", "The search went on to far references, which take a large shear, or a shift of over 1.2 Å for some atom or 0.56 Å as a root mean square. Their paths' values are printed only for comparison, since a real crystal may well not switch by so long a route.", "A far one, in space group P-1, lies 16.6 meV per atom above the crystal. Its unrelaxed path's barrier is 158 meV per atom, and it carries 1.2 μC/cm²."]}, "run_times": {"this_property": ["r²SCAN relaxation, 2 runs (50 atoms, 18 k-points): 21 s (9 steps) and 45 s (10 steps) on 16 vCPUs.", "r²SCAN single point, 2 runs (50 atoms): 16 s (72 k-points) and 24 s (64 k-points) on 16 vCPUs (AMD EPYC).", "r²SCAN single point with band energies, 4 runs (50 atoms, 18 k-points): from 18 s (bands at 15 k-points) to 64 s (bands at 58 k-points) on 16 vCPUs (Intel Xeon), summing to 3.3 min.", "r²SCAN single point with Berry-phase polarisation, 19 runs (50 atoms): from 15 s (3×3×3 k-mesh) to 93 s (48 k-points) on 16 vCPUs, summing to 15 min.", "The learned potential PET-OMat, screening of polarisation-switching paths (50 atoms, 6 paths): 2.0 min on 4 vCPUs (AMD EPYC).", "Together these used 5.4 vCPU-hours."]}}